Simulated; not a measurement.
{"formula": "ScMgCu2", "space_group": "P4/mmm", "property": "relaxed structure and formation energy", "method": {"name": "r²SCAN", "program": "dft", "known_error": "On alloys and other crystals with few anions or none in our tests, it missed measured formation enthalpies by 0.05 eV per atom and volumes by 1.5% on average. Its competing phases and elements may have used any of our builds. Put on one zero, their energies agreed within 0.13 meV per atom in nine of ten, but about one magnetic run in fifty ended in another state."}, "notes": ["A learned potential took the relaxation's first steps, and DFT finished it. No distortion of lower symmetry was looked for, except any that an order of spins or orbitals brings, so the crystal may be unstable against one.", "The hull is built from a list of measured and predicted phases of these elements, in the same method. Most of those were relaxed by a learned potential and then loosely by DFT, which in a few left the potential's cell as it was.", "In our tests the cohesive energies of 22 transition metals missed by 0.4 eV per atom on average, and a compound carries its elements' errors in proportion.", "The states at the Fermi level are averaged over about 0.1 eV.", "The formation energy is relative to hcp Sc (ferromagnetic in r²SCAN, unlike the real metal; the moments lower that metal by about 40 meV per Sc atom), hcp Mg and fcc Cu."], "values": {"formation_energy_eV_per_atom": -0.166, "energy_above_hull_meV_per_atom": 42, "cohesive_energy_eV_per_atom": 3.55, "band_gap_eV": 0.0, "states_at_fermi_level_per_eV_per_atom": 0.51, "unenhanced_sommerfeld_coefficient_mJ_per_K2_per_mol_of_atoms": 1.19, "density_g_per_cm3": 5.02, "volume_Å3_per_atom": 16.23, "magnetic_order": "none", "dimensions_of_bonding": 3, "is_polar": false, "nearest_neighbours_Å": {"Sc–Cu": 2.75, "Mg–Cu": 2.77}, "neighbours": {"Sc": "8 Cu at 2.75 Å, 4 Sc at 3.19 Å and 2 Mg at 3.19 Å", "Mg": "8 Cu at 2.77 Å, 4 Mg at 3.19 Å and 2 Sc at 3.19 Å", "Cu": "4 Sc at 2.75 Å, 4 Mg at 2.77 Å and 6 Cu (1 at 3.16, 4 at 3.19 and 1 at 3.22 Å)"}, "lowest_mixture_of_other_formulas": [{"formula": "ScMgCu4", "space_group": "F-43m", "share_of_atoms": 0.5, "formation_energy_eV_per_atom": -0.226, "structure_is_by_analogy": true}, {"formula": "Sc2MgCu2", "space_group": "P4/mbm", "share_of_atoms": 0.357, "formation_energy_eV_per_atom": -0.224, "structure_is_by_analogy": true}, {"formula": "ScMg4Cu", "space_group": "Cmmm", "share_of_atoms": 0.143, "formation_energy_eV_per_atom": -0.1, "structure_is_by_analogy": true}], "energy_above_that_mixture_meV_per_atom": 42}, "structure": {"cell": {"a": 3.189, "c": 6.387}, "sites": [["Sc", "1a", 0, 0, 0], ["Mg", "1b", 0, 0, 0.5], ["Cu", "2h", 0.5, 0.5, 0.2477]], "relaxed_in": "r²SCAN", "before_relaxation": {"source": "a calculated one from the Open Quantum Materials Database", "space_group": "P4/mmm", "cell": {"a": 3.195, "c": 6.452}, "sites": [["Sc", "1a", 0, 0, 0], ["Mg", "1b", 0, 0, 0.5], ["Cu", "2h", 0.5, 0.5, 0.2466]]}}, "notes_on_the_results": {"notes": ["Another structure of this formula, one built by analogy with a form of ScCu₂Zn, in space group Fm-3m, lies 32 meV per atom below the crystal. That structure has a formation energy of −0.198 eV per atom and 16.0 Å³ per atom, and is listed with 4 atoms in its primitive cell. On its own mesh of k-points, that structure's gap is zero in r²SCAN.", "No lower state came from starting with parallel or opposed spins."]}, "run_times": {"relaxation_and_ground_state": ["The learned potential PET-MAD, first guess at the structure, which DFT may not use (4 atoms): 11 s on 4 vCPUs (AMD EPYC).", "r²SCAN single point, 10 runs: from 7 s (4 atoms, 486 k-points, light settings) to 26 s (8 atoms, 256 k-points, spin-polarised, light settings) on 4 vCPUs (Intel Xeon), summing to 2.1 min.", "r²SCAN relaxation (4 atoms, 512 k-points, 5 steps): 14 s on 4 vCPUs (Intel Xeon).", "r²SCAN relaxation (4 atoms, 3,150 k-points, 5 steps): 14 s on 16 vCPUs (Intel Xeon).", "r²SCAN single point with band energies (4 atoms, 648 k-points, bands at 306 k-points): 14 s on 4 vCPUs (Intel Xeon).", "Together these used 15 vCPU-minutes."]}}